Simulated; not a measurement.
{"title": "P(SiH₃)₃(g) + Cl* → P(SiH₃)₂* + SiH₃Cl(g), at a surface Ge atom next to Si on Cl-covered Si(001)-2×1", "sort": "exchange with a surface group", "process": "epitaxy on Si from the vapour, or its doping, pretreatment or contamination", "equation": "P(SiH₃)₃(g) + Cl* → P(SiH₃)₂* + SiH₃Cl(g)", "surface": "Cl-covered Si(001)-2×1: rows of dimers, eight to a cell. Each dangling bond bears Cl. The site is the two atoms of one dimer (Ge and Si), which each bear Cl. The step takes place at the first of those two atoms. In the equation, * marks a group on the surface.", "molecules": ["trisilylphosphine"], "series": [{"series": "exchange with a surface group, as the reaction changes (crystal: Si; face: (001)-2×1; cover of the other sites: Cl; at a surface Ge atom next to Si)", "what_changes": "the reaction", "here": "P(SiH₃)₃(g) + Cl* → P(SiH₃)₂* + SiH₃Cl(g)"}, {"series": "exchange with a surface group, as the site's atoms change (reaction: P(SiH₃)₃(g) + Cl* → P(SiH₃)₂* + SiH₃Cl(g); crystal: Si; face: (001)-2×1; cover of the other sites: Cl)", "what_changes": "the site's atoms", "here": "at a surface Ge atom next to Si"}], "method": {"slab": "The slab has 7 atomic layers, and was built at the bulk's r²SCAN+rVV10 lattice constants. Its lowest two layers are held, as is the underside's ending of H. The top's reconstruction and cover were chosen, and weren't tested against others. For this record DFT relaxed all but the 64 held atoms of the slab's 160 (GeSi₁₁₁H₃₂Cl₁₆), in a periodic cell of 15.37 by 15.37 Å at 90° (2.36 nm²) that is 30 Å high.", "dft": "Plane-wave PAW DFT in our DFT code, with a cutoff of 510 eV (around which the plane waves fade out), the single k-point (0.25, 0.25), Gaussian smearing of 0.02 eV and a dipole correction. Each gas is one molecule in a box, at the same cutoff. Structures were converged on r²SCAN+rVV10's own forces, to 0.03 eV/Å unless a doubt says otherwise, by our optimiser, in which a learned potential only chooses the next point. Each energy is then a single point with a search for lower electronic states, magnetic ones included. The values in HSE06-D3(BJ), rev-vdW-DF2, RPBE and ωB97M-V are such single points on r²SCAN+rVV10's structures, and not those methods' own minima or saddles. RPBE has no dispersion term, so can put a state that dispersion binds, as it does a large adsorbed molecule, far too high.", "search": "Paths were searched with the potential PET-MAD (PET-MAD-S 1.6, learned from r²SCAN without spin), with D3(BJ) added. From 1 choice of reacting atoms it relaxed 111 poses with the bonds half made, tried to climb from 17 of them to saddles, and drove the bonds from 10 other starts, and found 21 paths, repeats included. 4 of the lowest paths were then tried in DFT. The record gives one that runs downhill from the gas if there is one, and otherwise the lowest, preferring those without side reactions. Each saddle has a negative curvature in DFT, and was followed down on both sides. A lower path, or another reaction altogether, may exist. Any barrier between the gas and the path's start wasn't searched for in DFT.", "clusters": "A value “on a cluster” is the slab's in ωB97M-V, plus the named method's less ωB97M-V's on H18ClGePSi6, which is cut from each structure around the reacting atoms, with H on its 9 cut bonds. A gas is its own cluster. Those runs are our DFT code's, all-electron and scalar-relativistic, with the functionals in x2c-TZVPPall with added diffuse functions, and with no counterpoise correction. CCSD(T) is on restricted Hartree–Fock orbitals, with a frozen core and frozen natural orbitals, in x2c-TZVPPall, and MP2 adds the step to x2c-QZVPPall with diffuse functions, without extrapolating. Whatever the cluster leaves out, such as most of a molecule's binding by dispersion, stays the hybrid's. As a test of the cut, the change from r²SCAN+rVV10 to ωB97M-V in the barrier differs by 0.24 eV between cluster and slab, or 24% of that value.", "zero_point_terms": "They are harmonic, from the vibrations of 18 atoms at and around the reacting bonds, with all the others held. Each is for r²SCAN+rVV10's own states, and needn't suit a method whose value is between others.", "warnings": "The optimiser's points go through the program's interface for dynamics, which can warn of a trajectory's energy whenever the search jumps to an unrelated structure. A real change of electronic state at a given structure shows against its single point, and is then listed as a doubt."}, "known_errors": ["This sort of step hasn't been checked against measurements. Where 17 of our saddles' energies from the gas were set against experiments, mostly for small molecules on silicon and metals, r²SCAN+rVV10 was off by 0.38 eV on average (70% of their mean size), and too low in 16. On the same structures the error was 0.30 eV (55%) in rev-vdW-DF2, 0.28 eV (51%) in RPBE.", "In 94 random steps of this kind, a second search with two to four times the tries found a path more than 0.1 eV lower, or one with no barrier, in 6, where barriers averaged 1.0 eV. Six slower ones hadn't ended, and neither search can find a mechanism that wasn't among its routes.", "On our structures, mostly of non-metals, VASP's single points repeated 133 of r²SCAN+rVV10's barriers to 0.008 eV on average (1% of their mean size), and 159 reaction energies to 0.012 eV (1%). A finer k-mesh moved such values by under 0.01 eV on average (under 1%), and by 0.17 eV at most.", "Energies are electronic ones, extrapolated to no smearing, with no zero-point, thermal or entropy terms and no spin–orbit coupling. They hold for this slab and coverage, and the slab's size wasn't varied for this case."], "doubts": ["Some of these results are doubtful; see the notes after them."], "reacting_bonds": {"site_and_mechanism": "the two bonds swap partners", "bonds_to_form": ["P161–Ge11", "Si162–Cl159"], "bonds_to_break": ["P161–Si162", "Ge11–Cl159"]}, "outcome": "Two saddles were found on the path.", "values": [{"quantity": "barrier", "definition": "The energy of saddle 2 less that of the path's start. It's the path's largest rise from a minimum to a later saddle.", "eV": {"r²SCAN+rVV10": 0.99, "CCSD(T) on a cluster": 0.89, "HSE06-D3(BJ)": 0.8, "rev-vdW-DF2": 0.93, "RPBE": 2.34, "ωB97M-V": 0.86}, "agreement": "The slab's 4 methods with dispersion span 0.19 eV, or 19% of r²SCAN+rVV10's value.", "zero_point_term_to_add_eV": {"r²SCAN+rVV10": 0.07}}, {"quantity": "saddle's energy from the gas", "definition": "The energy of saddle 2 less that of the reactants apart. It's negative where the saddle lies below the gas's level.", "eV": {"r²SCAN+rVV10": 0.68, "CCSD(T) on a cluster": 0.5, "HSE06-D3(BJ)": 0.36, "rev-vdW-DF2": 0.61, "RPBE": 2.56, "ωB97M-V": 0.47}, "agreement": "The slab's 4 methods with dispersion agree on the sign, and span 0.32 eV, or 47% of r²SCAN+rVV10's value. RPBE, without dispersion, has the same sign as r²SCAN+rVV10.", "zero_point_term_to_add_eV": {"r²SCAN+rVV10": 0.08}}, {"quantity": "reverse barrier", "definition": "The energy of saddle 2 less that of the path's end. It's the largest such rise on the way back from the path's end.", "eV": {"r²SCAN+rVV10": 0.65, "CCSD(T) on a cluster": 0.84, "HSE06-D3(BJ)": 0.59, "rev-vdW-DF2": 0.56, "RPBE": 0.59, "ωB97M-V": 0.79}, "agreement": "The slab's 4 methods with dispersion span 0.23 eV, or 35% of r²SCAN+rVV10's value.", "zero_point_term_to_add_eV": {"r²SCAN+rVV10": -0.02}}, {"quantity": "largest rise", "definition": "Each method's own largest rise from one state to a later one, between the reactants and the products, among the states that it calculated. In r²SCAN+rVV10 it's from the path's start to saddle 2.", "eV": {"r²SCAN+rVV10": 0.99, "CCSD(T) on a cluster": 0.89, "HSE06-D3(BJ)": 0.8, "rev-vdW-DF2": 0.93, "RPBE": 2.56, "ωB97M-V": 0.86}, "agreement": "The slab's 4 methods with dispersion span 0.19 eV, or 19% of r²SCAN+rVV10's value.", "zero_point_term_to_add_eV": {"r²SCAN+rVV10": 0.07}}, {"quantity": "adsorption energy", "definition": "The energy of the path's start less that of the reactants apart. It's negative where the gas binds, before it reacts. Only places near the reacting sites were searched.", "eV": {"r²SCAN+rVV10": -0.31, "CCSD(T) on a cluster": -0.39, "HSE06-D3(BJ)": -0.44, "rev-vdW-DF2": -0.32, "RPBE": 0.22, "ωB97M-V": -0.39}, "agreement": "The slab's 4 methods with dispersion agree on the sign, and span 0.13 eV, or 42% of r²SCAN+rVV10's value. RPBE, without dispersion, has the opposite sign to r²SCAN+rVV10.", "zero_point_term_to_add_eV": {"r²SCAN+rVV10": 0.02}}, {"quantity": "reaction energy", "definition": "The energy of the products apart less that of the reactants apart. It's negative where the step releases energy. The surface after was relaxed from this path's end, and may not be in its lowest form.", "eV": {"r²SCAN+rVV10": -0.27, "CCSD(T) on a cluster": -0.48, "HSE06-D3(BJ)": -0.43, "rev-vdW-DF2": -0.29, "RPBE": 0.43, "ωB97M-V": -0.42}, "agreement": "The slab's 4 methods with dispersion agree on the sign, and span 0.16 eV, or 59% of r²SCAN+rVV10's value. RPBE, without dispersion, has the opposite sign to r²SCAN+rVV10.", "zero_point_term_to_add_eV": {"r²SCAN+rVV10": 0.04}}, {"quantity": "reaction energy before anything leaves", "definition": "The energy of the path's end less that of the reactants apart.", "eV": {"r²SCAN+rVV10": 0.03, "CCSD(T) on a cluster": -0.34, "HSE06-D3(BJ)": -0.23, "rev-vdW-DF2": 0.05, "RPBE": 1.96, "ωB97M-V": -0.32}, "agreement": "The slab's 4 methods with dispersion disagree on the sign, and span 0.37 eV.", "zero_point_term_to_add_eV": {"r²SCAN+rVV10": 0.1}}, {"quantity": "desorption energy of what leaves", "definition": "The energy of the products apart less that of the path's end. It includes the surface's relaxation afterwards, and no barrier to it was searched for.", "eV": {"r²SCAN+rVV10": -0.3, "CCSD(T) on a cluster": -0.14, "HSE06-D3(BJ)": -0.21, "rev-vdW-DF2": -0.34, "RPBE": -1.53, "ωB97M-V": -0.1}, "agreement": "The slab's 4 methods with dispersion agree on the sign, and span 0.24 eV, or 80% of r²SCAN+rVV10's value. RPBE, without dispersion, has the same sign as r²SCAN+rVV10.", "zero_point_term_to_add_eV": {"r²SCAN+rVV10": -0.06}}], "rate_constants": {"about": "log₁₀ of rates in s⁻¹ over one saddle at one site, by harmonic transition-state theory. Each takes its method's energies, and r²SCAN+rVV10's quantum vibrations of the atoms that the zero-point terms cover, with those under 50 cm⁻¹ raised to that. The spread is that of the methods with dispersion. It isn't the whole error, since tunnelling, other paths, anharmonic motion and the other atoms' entropy are left out. None is given where a barrier is too low for the theory, or from a molecule that the method binds by under 3kT. They haven't been checked against measurements, and aren't rates of growth or etching.", "tables": [{"of": "From the gas over saddle 2. It's for a free site and an ideal gas at 1 Torr, and holds while adsorbed molecules mostly desorb again. None is given where they would mostly fill the site.", "rates": [{"celsius": 400, "log10_per_second": {"r²SCAN+rVV10": -7.4, "CCSD(T) on a cluster": -6.0, "HSE06-D3(BJ)": -5.0, "rev-vdW-DF2": -6.9, "RPBE": -21.5, "ωB97M-V": -5.8}, "spread_in_decades": 2.4}, {"celsius": 600, "log10_per_second": {"r²SCAN+rVV10": -6.0, "CCSD(T) on a cluster": -4.9, "HSE06-D3(BJ)": -4.1, "rev-vdW-DF2": -5.6, "RPBE": -16.8, "ωB97M-V": -4.7}, "spread_in_decades": 1.9}, {"celsius": 800, "log10_per_second": {"r²SCAN+rVV10": -5.1, "CCSD(T) on a cluster": -4.2, "HSE06-D3(BJ)": -3.5, "rev-vdW-DF2": -4.7, "RPBE": -13.9, "ωB97M-V": -4.0}, "spread_in_decades": 1.6}, {"celsius": 1000, "log10_per_second": {"r²SCAN+rVV10": -4.4, "CCSD(T) on a cluster": -3.7, "HSE06-D3(BJ)": -3.1, "rev-vdW-DF2": -4.1, "RPBE": -11.8, "ωB97M-V": -3.5}, "spread_in_decades": 1.3}]}, {"of": "From the path's start over saddle 2. The molecule can desorb instead, so this doesn't rank gases by how readily they react.", "rates": [{"celsius": 400, "log10_per_second": {"r²SCAN+rVV10": 1.9, "CCSD(T) on a cluster": 2.7, "HSE06-D3(BJ)": 3.3, "rev-vdW-DF2": 2.4, "RPBE": null, "ωB97M-V": 2.9}, "spread_in_decades": 1.4}, {"celsius": 600, "log10_per_second": {"r²SCAN+rVV10": 3.6, "CCSD(T) on a cluster": 4.2, "HSE06-D3(BJ)": 4.7, "rev-vdW-DF2": 4.0, "RPBE": null, "ωB97M-V": 4.4}, "spread_in_decades": 1.1}, {"celsius": 800, "log10_per_second": {"r²SCAN+rVV10": 4.7, "CCSD(T) on a cluster": 5.2, "HSE06-D3(BJ)": 5.6, "rev-vdW-DF2": 5.0, "RPBE": null, "ωB97M-V": 5.4}, "spread_in_decades": 0.9}, {"celsius": 1000, "log10_per_second": {"r²SCAN+rVV10": null, "CCSD(T) on a cluster": 5.9, "HSE06-D3(BJ)": 6.2, "rev-vdW-DF2": null, "RPBE": null, "ωB97M-V": 6.0}}]}]}, "notes": ["Where two minima follow each other on the path, the saddle between them wasn't located. They can differ in conformation or in bonding."], "states": {"about": "All of these are r²SCAN+rVV10's, unless a key names another method. An atom's number is its place in the cell, and a bonded neighbour is any atom within about 1.3 times the sum of the covalent radii, which at a saddle can be a mere contact. Energies count from the surface before the step, with any arriving gas far away. An imaginary wavenumber is from DFT's curvature along a direction that the optimiser's model gave, so its size is a lower limit. Stiff vibrations are the harmonic ones above 1300 cm⁻¹, of the atoms around the reacting bonds alone. Bader's charges are left out where their basins were doubtful, and on a slab with covalent bonds between like atoms, where their signs can mislead. Löwdin's are on another scale, and are too positive by the electrons that their orbitals miss, as their mean shows. A slab's gap and edges are those of the whole thin slab at its k-points, surface states and underside included, so they aren't the material's own. Those points omit Γ, so they can overstate even the slab's gap, and serve only to compare states. Where a molecule has no bound empty level, its LUMO is a state of its box. The dipole is the whole cell's, and is positive where its positive end is on top.", "in_order": [{"state": "the surface before the step", "is": "a minimum", "lengths_Å": {"Ge11–Cl159": 2.16}, "bonded_neighbours_Å": {"Ge11": "Cl159 2.16, Si23 2.40, Si27 2.40, Si12 2.46", "Cl159": "Ge11 2.16"}, "loewdin_charges_e": {"Ge11": 0.25, "Cl159": -0.22, "mean of all atoms": 0.04}, "gap_eV": {"r²SCAN+rVV10": 1.84, "HSE06-D3(BJ)": 2.31}, "band_edges_from_the_vacuum_eV": {"r²SCAN+rVV10": {"highest_filled": -6.41, "lowest_empty": -4.57}, "HSE06-D3(BJ)": {"highest_filled": -6.75, "lowest_empty": -4.44}}, "dipole_e_Å": -1.24}, {"state": "the arriving gas", "is": "a molecule of Si₃PH₉", "lengths_Å": {"P161–Si162": 2.25}, "bonded_neighbours_Å": {"P161": "Si162 2.25, Si170 2.25, Si166 2.25", "Si162": "H165 1.48, H163 1.48, H164 1.49, P161 2.25"}, "loewdin_charges_e": {"P161": -0.25, "Si162": 0.53, "mean of all atoms": 0.05}, "homo_lumo_gap_eV": {"r²SCAN+rVV10": 5.89, "HSE06-D3(BJ)": 6.32}}, {"state": "the path's start", "is": "a minimum", "energy_eV": -0.31, "lengths_Å": {"P161–Ge11": 4.97, "Si162–Cl159": 3.88, "P161–Si162": 2.25, "Ge11–Cl159": 2.17}, "bonded_neighbours_Å": {"Ge11": "Cl159 2.17, Si23 2.39, Si27 2.40, Si12 2.46", "Cl159": "Ge11 2.17", "P161": "Si166 2.24, Si170 2.25, Si162 2.25", "Si162": "H163 1.48, H165 1.48, H164 1.49, P161 2.25"}, "loewdin_charges_e": {"Ge11": 0.25, "Cl159": -0.22, "P161": -0.25, "Si162": 0.52, "mean of all atoms": 0.04}, "gap_eV": {"r²SCAN+rVV10": 1.82, "HSE06-D3(BJ)": 2.3}, "dipole_e_Å": -1.22}, {"state": "saddle 1", "is": "a saddle", "energy_eV": 0.33, "lengths_Å": {"P161–Ge11": 2.73, "Si162–Cl159": 3.78, "P161–Si162": 2.26, "Ge11–Cl159": 2.45}, "angles_deg": {"Si162–P161–Ge11": 114, "Cl159–Ge11–P161": 74, "P161–Si162–Cl159": 56, "Ge11–Cl159–Si162": 82}, "imaginary_wavenumber_per_cm": 44, "bonded_neighbours_Å": {"Ge11": "Si27 2.42, Si23 2.42, Si12 2.53, Cl159 2.45, P161 2.73", "Cl159": "Ge11 2.45", "P161": "Si162 2.26, Si166 2.27, Si170 2.27, Ge11 2.73", "Si162": "H165 1.47, H163 1.48, H164 1.49, P161 2.26"}, "loewdin_charges_e": {"Ge11": 0.18, "Cl159": -0.37, "P161": -0.12, "Si162": 0.54, "mean of all atoms": 0.04}, "gap_eV": {"r²SCAN+rVV10": 1.6, "HSE06-D3(BJ)": 2.06}, "dipole_e_Å": -0.68}, {"state": "intermediate 1", "is": "a minimum", "energy_eV": 0.06, "lengths_Å": {"P161–Ge11": 2.42, "Si162–Cl159": 3.69, "P161–Si162": 2.27, "Ge11–Cl159": 3.21}, "other_bonds_since_the_reactants": "Si23–Cl159 formed"}, {"state": "intermediate 2", "is": "a minimum", "energy_eV": 0.06, "lengths_Å": {"P161–Ge11": 2.42, "Si162–Cl159": 3.69, "P161–Si162": 2.27, "Ge11–Cl159": 3.21}, "other_bonds_since_the_reactants": "Si23–Cl159 formed"}, {"state": "saddle 2", "is": "a saddle", "energy_eV": 0.68, "lengths_Å": {"P161–Ge11": 2.4, "Si162–Cl159": 2.42, "P161–Si162": 2.45, "Ge11–Cl159": 3.51}, "angles_deg": {"Si162–P161–Ge11": 126, "Cl159–Ge11–P161": 59, "P161–Si162–Cl159": 79, "Ge11–Cl159–Si162": 92}, "imaginary_wavenumber_per_cm": 133, "bonded_neighbours_Å": {"Ge11": "P161 2.40, Si23 2.41, Si27 2.44, Si12 2.46", "Cl159": "Si162 2.42", "P161": "Si170 2.27, Si166 2.27, Si162 2.45, Ge11 2.40", "Si162": "H164 1.47, H165 1.47, H163 1.51, Cl159 2.42, P161 2.45"}, "loewdin_charges_e": {"Ge11": 0.03, "Cl159": -0.39, "P161": -0.05, "Si162": 0.61, "mean of all atoms": 0.04}, "gap_eV": {"r²SCAN+rVV10": 1.84, "HSE06-D3(BJ)": 2.31}, "dipole_e_Å": -0.76}, {"state": "the path's end", "is": "a minimum", "energy_eV": 0.03, "lengths_Å": {"P161–Ge11": 2.34, "Si162–Cl159": 2.09, "P161–Si162": 3.77, "Ge11–Cl159": 3.83}, "bonded_neighbours_Å": {"Ge11": "P161 2.34, Si27 2.43, Si12 2.44, Si23 2.45", "Cl159": "Si162 2.09", "P161": "Si166 2.25, Si170 2.26, Ge11 2.34", "Si162": "H165 1.47, H164 1.48, H163 1.48, Cl159 2.09"}, "loewdin_charges_e": {"Ge11": 0.03, "Cl159": -0.25, "P161": -0.19, "Si162": 0.74, "mean of all atoms": 0.04}, "gap_eV": {"r²SCAN+rVV10": 1.8, "HSE06-D3(BJ)": 2.28}, "dipole_e_Å": -0.82}, {"state": "the surface after the step", "is": "a minimum", "lengths_Å": {"P161–Ge11": 2.34}, "stiff_vibrations_per_cm": [2190, 2212, 2229, 2236, 2260, 2276], "bonded_neighbours_Å": {"Ge11": "P161 2.34, Si27 2.42, Si23 2.42, Si12 2.48", "P161": "Si166 2.25, Si170 2.26, Ge11 2.34"}, "loewdin_charges_e": {"Ge11": 0.02, "P161": -0.19, "mean of all atoms": 0.04}, "gap_eV": {"r²SCAN+rVV10": 1.82, "HSE06-D3(BJ)": 2.29}, "band_edges_from_the_vacuum_eV": {"r²SCAN+rVV10": {"highest_filled": -6.2, "lowest_empty": -4.38}, "HSE06-D3(BJ)": {"highest_filled": -6.53, "lowest_empty": -4.25}}, "dipole_e_Å": -0.99}, {"state": "the leaving gas", "is": "a molecule of SiH₃Cl", "lengths_Å": {"Si162–Cl159": 2.05}, "stiff_vibrations_per_cm": [2246, 2255, 2256], "bonded_neighbours_Å": {"Cl159": "Si162 2.05", "Si162": "H165 1.48, H164 1.48, H163 1.48, Cl159 2.05"}, "loewdin_charges_e": {"Cl159": -0.26, "Si162": 0.8, "mean of all atoms": 0.06}, "homo_lumo_gap_eV": {"r²SCAN+rVV10": 7.31, "HSE06-D3(BJ)": 7.88}}]}, "structures": {"about": "Positions in Å of the reacting groups and the atoms that hold them, with the vacuum along +z. The slab is periodic in its plane, so two bonded atoms may be printed a cell apart. The minima and saddles are r²SCAN+rVV10's.", "the path's start": "Ge11 8.41 7.68 14.98; Si12 10.87 7.68 14.99; Si23 7.77 5.73 13.75; Si27 7.77 9.65 13.76; Cl159 7.60 7.64 16.99; P161 9.47 9.45 19.49; Si162 9.43 7.39 20.40; H163 10.56 6.60 19.86; H164 9.53 7.43 21.89; H165 8.15 6.73 20.03; Si166 7.47 10.07 20.28; H167 6.42 9.55 19.37; H168 7.20 9.57 21.65; H169 7.40 11.55 20.30; Si170 10.68 10.40 21.13; H171 10.92 11.83 20.77; H172 10.02 10.35 22.46; H173 11.99 9.70 21.21", "saddle 1": "Ge11 8.34 7.66 15.15; Si12 10.86 7.68 15.01; Si23 7.81 5.76 13.74; Si27 7.77 9.62 13.86; Cl159 6.15 6.97 16.00; P161 8.37 8.15 17.83; Si162 8.16 6.31 19.13; H163 9.33 5.43 18.90; H164 8.19 6.83 20.52; H165 6.87 5.65 18.86; Si166 6.37 9.10 18.35; H167 5.75 9.63 17.13; H168 5.55 8.06 19.00; H169 6.64 10.20 19.31; Si170 9.78 9.16 19.30; H171 10.45 10.33 18.70; H172 8.94 9.58 20.45; H173 10.76 8.15 19.75", "saddle 2": "Ge11 8.47 7.66 15.17; Si12 10.92 7.68 14.97; Si23 7.78 5.74 13.89; Si27 7.77 9.62 13.89; Cl159 5.74 5.62 16.02; P161 7.78 7.42 17.46; Si162 6.34 5.66 18.36; H163 7.30 5.70 19.53; H164 5.18 6.48 18.76; H165 5.98 4.24 18.34; Si166 6.48 9.19 18.05; H167 5.95 9.78 16.80; H168 5.41 8.69 18.93; H169 7.33 10.11 18.83; Si170 9.35 7.79 19.06; H171 10.08 9.04 18.79; H172 8.50 7.95 20.27; H173 10.22 6.61 19.20", "the path's end": "Ge11 8.55 7.74 15.22; Si12 10.96 7.70 14.91; Si23 7.81 5.79 13.93; Si27 7.80 9.62 13.87; Cl159 5.69 5.63 16.64; P161 8.25 7.48 17.52; Si162 5.59 5.06 18.64; H163 6.75 5.66 19.32; H164 4.32 5.58 19.17; H165 5.65 3.59 18.71; Si166 6.43 8.74 17.91; H167 5.82 9.12 16.61; H168 5.49 7.93 18.72; H169 6.73 9.95 18.70; Si170 9.59 8.68 18.88; H171 10.07 9.99 18.40; H172 8.67 8.89 20.03; H173 10.72 7.84 19.36"}, "notes_on_the_results": {"doubts": ["The products apart lie below the path's end, so the surface or the molecule has rearranged, and the desorption energy is no plain binding energy."]}, "run_times": ["relaxations with the learned potential PET-MAD and D3(BJ) (160 atoms): 21 s on 8 vCPUs (Intel Xeon).", "search for the step's paths with the learned potential PET-MAD and D3(BJ) (173 atoms): 3,871 s on 16 vCPUs (AMD EPYC).", "r²SCAN+rVV10 relaxation in our DFT code, with the learned potential PET-MAD choosing the steps, 3 runs (160 to 173 atoms): 92 to 479 s each on 16 vCPUs (AMD EPYC, Intel Xeon).", "r²SCAN+rVV10 single point in our DFT code, with a search for lower electronic states, 9 runs (160 to 173 atoms): 133 to 433 s each on 16 vCPUs (AMD EPYC, Intel Xeon).", "r²SCAN+rVV10 relaxation of a molecule in our DFT code, with the learned potential PET-MAD choosing the steps, 2 runs (5 to 13 atoms): 26 to 33 s each on 8 vCPUs (AMD EPYC, Intel Xeon).", "r²SCAN+rVV10 single point of a molecule in our DFT code, with a search for lower electronic states, 2 runs (5 to 13 atoms): 25 to 30 s each on 8 vCPUs (AMD EPYC, Intel Xeon).", "r²SCAN+rVV10 search for saddles and their ends in our DFT code, with the learned potential PET-MAD choosing the steps (173 atoms): 3,182 s on 16 vCPUs (Intel Xeon).", "rev-vdW-DF2 single point of a molecule in our DFT code, with a search for lower electronic states, 2 runs (5 to 13 atoms): 19 to 127 s each on 8 vCPUs (AMD EPYC, Intel Xeon).", "RPBE single point of a molecule in our DFT code, with a search for lower electronic states, 2 runs (5 to 13 atoms): 13 to 109 s each on 8 vCPUs (AMD EPYC, Intel Xeon).", "HSE06-D3(BJ) single point of a molecule in our DFT code, with a search for lower electronic states, 2 runs (5 to 13 atoms): 27 to 34 s each on 8 vCPUs (AMD EPYC, Intel Xeon).", "ωB97M-V single point of a molecule in our DFT code, with a search for lower electronic states, 2 runs (5 to 13 atoms): 120 to 208 s each on 8 vCPUs (AMD EPYC, Intel Xeon).", "rev-vdW-DF2 single point in our DFT code, with a search for lower electronic states (160 atoms): 99 s on 16 vCPUs (AMD EPYC).", "RPBE single point in our DFT code, with a search for lower electronic states (160 atoms): 99 s on 16 vCPUs (AMD EPYC).", "HSE06-D3(BJ) single point in our DFT code, with a search for lower electronic states (160 atoms): 27 s on one H200.", "a run of our DFT code that needed more memory, 2 runs (160 to 168 atoms): 884 to 1,873 s each on 16 vCPUs (Intel Xeon).", "ωB97M-V single point in our DFT code, with a search for lower electronic states (160 atoms): 1,524 s on 32 vCPUs (AMD EPYC).", "rev-vdW-DF2 single points on 5 structures in our DFT code, with a search for lower electronic states (173 atoms): 711 s on 16 vCPUs (Intel Xeon).", "RPBE single points on 5 structures in our DFT code, with a search for lower electronic states (173 atoms): 371 s on 16 vCPUs (AMD EPYC).", "HSE06-D3(BJ) single points on 5 structures in our DFT code, with a search for lower electronic states (173 atoms): 5,678 s on 16 vCPUs (Intel Xeon).", "ωB97M-V single points on 5 structures in our DFT code, with a search for lower electronic states (173 atoms): 7,680 s on 32 vCPUs (Intel Xeon).", "r²SCAN+rVV10 force constants by finite differences in our DFT code, 6 runs (160 to 173 atoms): 751 to 5,411 s each on 16 vCPUs (AMD EPYC, Intel Xeon).", "r²SCAN+rVV10 force constants by finite differences in our DFT code, 2 runs (5 to 13 atoms): 239 to 356 s each on 8 vCPUs (AMD EPYC, Intel Xeon).", "single points of a molecule or a capped cluster in HSE06-D3(BJ), ωB97M-V, r²SCAN+rVV10, in a triple-zeta basis, in our DFT code, 8 runs (5 to 27 atoms): 7 to 71 s each on 8 vCPUs (AMD EPYC, Intel Xeon).", "CCSD(T) of a molecule or a capped cluster in a triple-zeta basis, with MP2 in a quadruple-zeta one, in our DFT code, 2 runs (14 to 22 atoms): 35 to 107 s each on 16 vCPUs (AMD EPYC).", "CCSD(T) of a molecule or a capped cluster in a triple-zeta basis, with MP2 in a quadruple-zeta one, in our DFT code, 2 runs (5 to 13 atoms): 12 to 51 s each on 8 vCPUs (AMD EPYC, Intel Xeon).", "CCSD(T) of a molecule or a capped cluster in a triple-zeta basis, with MP2 in a quadruple-zeta one, in our DFT code, 4 runs (27 atoms): 243 to 311 s each on 32 vCPUs (AMD EPYC 9755, Intel Xeon)."]}